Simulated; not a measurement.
{"formula": "NaTl3Mn2Cl9", "space_group": "P-3m1", "property": "band gap", "method": {"name": "HSE06, without phonons or spin–orbit coupling", "program": "dft", "known_error": "In our tests HSE06 and r²SCAN disagreed on which magnets are half-metals, as on Co₂MnSi and Co₂FeSi, and we have no test of one spin's gap against measurement."}, "notes": ["HSE06 exaggerates a metal's splitting of the spins, and can make a half-metal of one that really has no such gap, or no moments.", "The calculation keeps the crystal's symmetry, so it could miss a gap that needs orbitals or charges to order, or atoms to pair.", "The remaining notes are on the crystal's structure and ground state.", "r²SCAN+U+rVV10 can choose the wrong magnetic order, or give one to a crystal that really has none."], "caution": "The crystal's structure or ground state is in some doubt; see the notes after the results.", "values": {"band_gap_eV": 0.0, "gap_of_one_spin_eV": 5.1, "sizes_of_the_largest_moments_within_atomic_spheres_μB": {"Mn": 4.17}}, "structure": {"cell": {"a": 7.043, "c": 8.706}, "sites": [["Na", "1a", 0, 0, 0], ["Tl", "1b", 0, 0, 0.5], ["Tl", "2d", "1/3", "2/3", 0.1461], ["Mn", "2d", "1/3", "2/3", 0.6646], ["Cl", "3f", 0.5, 0, 0.5], ["Cl", "6i", 0.1718, 0.8282, 0.8195]], "relaxed_in": "r²SCAN+U+rVV10 (U = 1.7 eV on Mn)", "starting_structure": "a calculated one from the Alexandria database"}, "ground_state": {"method": "r²SCAN+U+rVV10", "program": "dft", "energy_above_hull_meV_per_atom": 42, "band_gap_eV": 0.0, "band_gap_with_spin_orbit_eV": 0.0, "magnetic_order": "ferromagnetic", "kind_of_order_is_decided_in_this_method": false}, "notes_on_the_results": {"notes": ["It is a half-metal in HSE06: the minority spin has a gap of 5.10 eV, with the Fermi level about 1.3 eV above the gap's lower edge.", "In r²SCAN+U+rVV10 it is a half-metal too.", "The remaining notes are on the crystal's structure and ground state.", "The magnetic order is undecided, since the lowest states are too close to rank with confidence.", "The Mn ions lie on a symmetry axis and, by a rough count from the net moment, may have their d level partly filled, and no run started from a Jahn–Teller distortion that alternates from ion to ion. So r²SCAN+U+rVV10 could have missed a gap that needs such a distortion, or an order of the orbitals or charges.", "The ground state's Fermi level lies about 0.2 eV below a gap of about 3.1 eV, with 1 hole between them for every 15 atoms.", "The crystal comes out as a metal with its U, which suits insulators: a U favours moments, and an order of charges or orbitals that would open a gap can be missed."]}, "run_times": {"this_property": ["HSE06 single point with band energies (15 atoms, 48 k-points, bands at 5 k-points, spin-polarised): 86 s on 16 vCPUs (Intel Xeon).", "HSE06 single point with band energies (15 atoms, 48 k-points, bands at 5 k-points, spin-polarised): 55 s on 32 vCPUs (Intel Xeon).", "PBEsol+U single point, 2 runs (15 atoms, 9 k-points, spin-polarised): 5 to 7 s each on 4 vCPUs.", "PBEsol+U search for the lowest filling of the orbitals (15 atoms, 9 k-points, spin-polarised, light settings): 7 s on 4 vCPUs (Intel Xeon).", "Together these used 54 vCPU-minutes."]}}